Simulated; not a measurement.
{"formula": "MgSbAsO6", "space_group": "P-31c", "property": "infrared spectrum", "method": {"name": "r²SCAN, from the harmonic vibrations at Γ and the Born charges", "program": "dft", "known_error": "In our tests of r²SCAN on 200 measured infrared and Raman lines of 41 crystals, half of the frequencies were within 1.6% and nine in ten within 7%, soft ones worst, but no intensity was compared with a measurement."}, "notes": ["By symmetry, the optical modes are 3A1g + 8Eg, seen in Raman spectra alone; 5A2u + 9Eu, seen in infrared spectra alone; and 4A1u + 5A2g, seen in neither.", "Only a few kinds of bond are examined in naming a mode's motion, so it may also stretch others.", "The lines are at their harmonic, transverse frequencies. Stability away from Γ wasn't calculated. Intensities are areas, averaged over directions and for a mole of the formula as it's written. A relative one has the largest as 100, and is null where symmetry forbids the line. Brackets give the direction of the field that is absorbed. Only the main shares of the kinetic energy are given.", "The values leave out spin–orbit coupling.", "The remaining notes are on the crystal's structure and ground state.", "The gap in r²SCAN is typically 20 to 30% too narrow, by our tests."], "values": {"infrared_active_lines": 14, "strongest_line_cm-1": 539, "its_intensity_km_per_mol": 2547, "total_intensity_km_per_mol": 5974, "highest_polar_longitudinal_frequency_cm-1": 755, "lines": [{"frequency_cm-1": 84, "symmetry": "Eg", "relative_intensity": null, "raman_active": true, "kinetic_energy": "Sb 45%, O 29%, As 26%"}, {"frequency_cm-1": 125, "symmetry": "A2g", "relative_intensity": null, "raman_active": false, "kinetic_energy": "Sb 85%"}, {"frequency_cm-1": 165, "symmetry": "A2u (∥ c)", "relative_intensity": 0, "raman_active": false, "kinetic_energy": "Sb 47%, As 42%"}, {"frequency_cm-1": 170, "symmetry": "A2g", "relative_intensity": null, "raman_active": false, "kinetic_energy": "As 76%, O 21%"}, {"frequency_cm-1": 233, "symmetry": "Eu (⊥ c)", "relative_intensity": 0, "raman_active": false, "kinetic_energy": "Mg 85%"}, {"frequency_cm-1": 250, "symmetry": "A2u (∥ c)", "relative_intensity": 17, "raman_active": false, "kinetic_energy": "Mg 74%, O 23%"}, {"frequency_cm-1": 251, "symmetry": "Eu (⊥ c)", "relative_intensity": 5, "raman_active": false, "kinetic_energy": "Mg 69%, O 21%"}, {"frequency_cm-1": 259, "symmetry": "Eu (⊥ c)", "relative_intensity": 9, "raman_active": false, "kinetic_energy": "O 65%, Mg 31%"}, {"frequency_cm-1": 301, "symmetry": "Eg", "relative_intensity": null, "raman_active": true, "kinetic_energy": "O 86%"}, {"frequency_cm-1": 326, "symmetry": "A1u", "relative_intensity": null, "raman_active": false, "kinetic_energy": "Mg 90%"}, {"frequency_cm-1": 333, "symmetry": "A2u (∥ c)", "relative_intensity": 0, "raman_active": false, "kinetic_energy": "O 70%, Mg 17%"}, {"frequency_cm-1": 345, "symmetry": "Eu (⊥ c)", "relative_intensity": 47, "raman_active": false, "kinetic_energy": "O 67%, Sb 29%"}, {"frequency_cm-1": 350, "symmetry": "A2g", "relative_intensity": null, "raman_active": false, "kinetic_energy": "O 94%"}, {"frequency_cm-1": 361, "symmetry": "Eg", "relative_intensity": null, "raman_active": true, "kinetic_energy": "O 59%, Sb 34%"}, {"frequency_cm-1": 390, "symmetry": "Eu (⊥ c)", "relative_intensity": 18, "raman_active": false, "kinetic_energy": "As 58%, O 24%"}, {"frequency_cm-1": 396, "symmetry": "Eg", "relative_intensity": null, "raman_active": true, "kinetic_energy": "As 52%, O 43%"}, {"frequency_cm-1": 409, "symmetry": "A1u", "relative_intensity": null, "raman_active": false, "kinetic_energy": "O 93%"}, {"frequency_cm-1": 429, "symmetry": "A1g", "relative_intensity": null, "raman_active": true, "kinetic_energy": "O 100%"}, {"frequency_cm-1": 511, "symmetry": "Eu (⊥ c)", "relative_intensity": 0, "raman_active": false, "kinetic_energy": "O 99%", "motion": "stretches As–O"}, {"frequency_cm-1": 520, "symmetry": "Eg", "relative_intensity": null, "raman_active": true, "kinetic_energy": "O 99%", "motion": "stretches As–O"}, {"frequency_cm-1": 539, "symmetry": "Eu (⊥ c)", "relative_intensity": 100, "raman_active": false, "kinetic_energy": "O 85%", "motion": "stretches As–O"}, {"frequency_cm-1": 562, "symmetry": "Eg", "relative_intensity": null, "raman_active": true, "kinetic_energy": "O 88%", "motion": "stretches As–O"}, {"frequency_cm-1": 582, "symmetry": "Eg", "relative_intensity": null, "raman_active": true, "kinetic_energy": "O 100%"}, {"frequency_cm-1": 587, "symmetry": "A2u (∥ c)", "relative_intensity": 24, "raman_active": false, "kinetic_energy": "O 76%, As 20%", "motion": "stretches As–O"}, {"frequency_cm-1": 603, "symmetry": "A2g", "relative_intensity": null, "raman_active": false, "kinetic_energy": "O 95%", "motion": "stretches As–O"}, {"frequency_cm-1": 606, "symmetry": "Eu (⊥ c)", "relative_intensity": 1, "raman_active": false, "kinetic_energy": "O 99%"}, {"frequency_cm-1": 639, "symmetry": "A2u (∥ c)", "relative_intensity": 10, "raman_active": false, "kinetic_energy": "O 89%"}, {"frequency_cm-1": 674, "symmetry": "A1g", "relative_intensity": null, "raman_active": true, "kinetic_energy": "O 100%", "motion": "stretches As–O"}, {"frequency_cm-1": 684, "symmetry": "A1u", "relative_intensity": null, "raman_active": false, "kinetic_energy": "O 99%", "motion": "stretches As–O"}, {"frequency_cm-1": 694, "symmetry": "A1u", "relative_intensity": null, "raman_active": false, "kinetic_energy": "O 98%"}, {"frequency_cm-1": 695, "symmetry": "A1g", "relative_intensity": null, "raman_active": true, "kinetic_energy": "O 100%"}, {"frequency_cm-1": 701, "symmetry": "Eg", "relative_intensity": null, "raman_active": true, "kinetic_energy": "O 96%"}, {"frequency_cm-1": 712, "symmetry": "Eu (⊥ c)", "relative_intensity": 2, "raman_active": false, "kinetic_energy": "O 96%"}, {"frequency_cm-1": 739, "symmetry": "A2g", "relative_intensity": null, "raman_active": false, "kinetic_energy": "O 75%"}]}, "structure": {"cell": {"a": 4.981, "c": 9.041}, "sites": [["Mg", "2b", 0, 0, 0], ["Sb", "2c", "1/3", "2/3", 0.25], ["As", "2d", "2/3", "1/3", 0.25], ["O", "12i", 0.0216, 0.3677, 0.6354]], "relaxed_in": "r²SCAN", "starting_structure": "a calculated one from the Alexandria database"}, "ground_state": {"method": "r²SCAN", "program": "dft", "energy_above_hull_meV_per_atom": 51, "magnetic_order": "none"}, "notes_on_the_results": {"notes": ["The Born charges, as means over directions and each element's atoms, are 2.42 for Mg, 4.37 for Sb, 4.29 for As and −1.85 for O. A line's dipole needn't follow from the mean Born charges, since their principal values run from 3.08 to 5.02 for Sb, from 2.99 to 4.93 for As and from −2.46 to −1.20 for O."]}, "run_times": {"this_property": ["r²SCAN DFPT Γ-point phonons, permittivity and Born charges with their ground state (18 atoms, 75 k-points, further k-points of its own for the field's response): 30 s on 16 vCPUs (AMD EPYC)."]}}